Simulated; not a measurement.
{"formula": "CoSbTe", "space_group": "Pmn2_1", "property": "phonon-limited electrical resistivity", "method": {"name": "Harmonic phonons and their coupling to the electrons by linear response in PBEsol, with spin–orbit coupling, and then the Boltzmann equation, whose result our own script scales to the converged plasma energy", "program": "dft", "known_error": "In our tests on 16 heavy metals it gave 0.6 to 1.3 times the measured resistivities, and typically 0.85 times."}, "notes": ["The mesh of phonons stands for a supercell 11 Å wide. The electrons' smearing of 0.4 eV, with which the phonons were calculated, can hide a weak charge-density wave. For the sums over the Fermi surface, the phonons and their coupling were interpolated onto a much denser mesh.", "The resistivity that is given without an axis is the inverse of the conductivity's mean over directions, the mean free path is a mean too, and the plasma energy a root mean square.", "In our tests on 19 superconductors, which were without spin–orbit coupling, λ in PBEsol missed the value inferred from experiment by a factor of 1.4 on average.", "It's in PBEsol since we don't run r²SCAN's linear response with spin–orbit coupling."], "caution": "Some of these results are doubtful; see the notes after them.", "values": {"resistivity_300K_microohm_cm": 25, "resistivity_by_axis_300K_microohm_cm": {"a": 21, "b": 31, "c": 24}, "resistivity_rise_300K_percent_per_K": 0.38, "resistivity_77K_microohm_cm": 3.3, "resistivity_of_8nm_wire_along_best_of_three_axes_300K_microohm_cm": 49, "current_weighted_mean_free_path_300K_nm": 18, "drude_lifetime_300K_fs": 36, "electronic_thermal_conductivity_by_wiedemann_franz_300K_W_per_m_K": 30, "plasma_energy_eV": 2.3, "plasma_energy_by_axis_eV": {"a": 2.7, "b": 1.9, "c": 2.3}, "root_mean_square_fermi_speed_1e6_m_per_s": 0.35, "states_of_both_spins_at_fermi_level_per_eV_per_atom": 0.33, "electron_phonon_coupling_lambda": 0.1, "transport_electron_phonon_coupling": 0.13, "phonon_energy_below_which_half_of_the_transport_coupling_lies_meV": 22, "phonon_energy_below_which_half_of_the_resistivity_at_77K_lies_meV": 15}, "structure": {"cell": {"a": 3.851, "b": 5.244, "c": 6.217}, "sites": [["Co", "2a", 0, 0.2482, 0], ["Sb", "2a", 0, 0.4768, 0.359], ["Te", "2a", 0, 0.0329, 0.6346]], "relaxed_in": "r²SCAN", "starting_structure": "a calculated one from the Alexandria database"}, "ground_state": {"method": "r²SCAN", "program": "dft", "energy_above_hull_meV_per_atom": 0, "magnetic_order": "none"}, "notes_on_the_results": {"notes": ["The values aren't for the structure given, but for the one to which it relaxes again in PBEsol without spin–orbit coupling, where its volume is 3.1% smaller.", "In μΩ cm, the resistivity is 1207 times the transport coupling, λ_tr, over the square of the plasma energy in eV, times 0.94 for how fully 300 K excites the phonons, and times 0.89 for the rest: the current favours the states that scatter least, and the bands change within kT of the Fermi level. The rise with temperature and the value at 77 K are by Ziman's formula, which at 77 K lay 10 to 80% above the full Boltzmann equation in our tests.", "The wire is a square one along a, the best of three directions at right angles, whose walls scatter every electron diffusely. Wires in other directions may differ: in our two tests on cubic metals, they gave up to 7% more in NiAl, and about twice as much in ReO₃.", "The mean free path isn't scaled to the converged plasma energy, and its convergence with the mesh for the Fermi surface wasn't checked. With an eighth of the points on the mesh for the Fermi surface, the resistivity comes out within 1%, and the wire's differs by under 1%. The full mesh's density of states is within 3% of the converged one. The phonons' own mesh wasn't refined. At q = (0, 0, 0.5), q = (0, 0.5, 0.5), q = (0.5, 0, 0), q = (0.5, 0, 0.5), q = (0.5, 0.5, 0) and q = (0.5, 0.5, 0.5) in the reciprocal axes of the cell that is given, where a distortion would double the primitive cell, the phonons are merely interpolated, so an instability there could be missed."]}, "run_times": {"this_property": ["PBEsol single point, 2 runs (6 atoms): 8 s (72 k-points) and 31 s (704 k-points) on 4 vCPUs (Intel Xeon).", "PBEsol relaxation (6 atoms, 280 k-points, 7 steps): 28 s on 4 vCPUs (Intel Xeon).", "PBEsol+SOC DFPT electron–phonon coupling with its ground state, Boltzmann resistivity and Eliashberg equations (6 atoms, 324 k-points, 12-point q-mesh, 6,144-point fine k- and q-mesh): 3.3 h on 60 vCPUs (Intel Xeon).", "Together these used 196 vCPU-hours."]}}